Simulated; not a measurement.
{"formula": "HfNiAs", "space_group": "P-6m2", "property": "optical response and colour of a metal", "method": {"name": "r²SCAN", "program": "dft", "known_error": "In our tests on 21 metals, its reflectance near 633 nm missed the measured one by 4 percentage points in the median, but by 19 to 28 in copper, TiN and AuAl₂, and in an earlier test by 38 in VN."}, "notes": ["The spectrum is that of independent particles, without local fields or spin–orbit coupling. The free electrons' damping isn't calculated, but taken as 0.1 eV. The transitions between bands are smeared by 0.1 eV, and their lifetimes, which would smooth peaks and dips, are left out.", "A reflectance is a flat surface's at normal incidence, and the colour is that of its mirror reflection in daylight. They and ε are means over polarisations. The film is free-standing and has that mean ε, and the sunlight is AM1.5G. The sphere is far smaller than the wavelength, and a value for a range is a mean over photon energy.", "The lowest plasmon is taken as the first energy at which ε₁ rises through zero with an ε₂ under 2, or under 5 if that zero is sharp. The strongest peak of energy loss can lie far higher. Over 8 eV ε₁ often grazes zero, so the plasmon can be many eV wide, and another zero could have counted. Its energy hasn't been tested against measurement."], "structure": {"cell": {"a": 3.878, "c": 3.586}, "sites": [["Hf", "1a", 0, 0, 0], ["Ni", "1d", "1/3", "2/3", 0.5], ["As", "1f", "2/3", "1/3", 0.5]], "relaxed_in": "r²SCAN", "starting_structure": "a calculated one from the Alexandria database"}, "values": {"unscreened_plasma_energy_of_free_electrons_eV": 4.49, "least_unscreened_plasma_energy_over_polarisations_eV": 4.23, "polarisation_of_plasmon_and_onset": "along c", "lowest_plasmon_eV": 18.09, "interband_onset_eV": 0.6, "reflectance_percent": {"450 nm": 44, "550 nm": 45, "633 nm": 42, "650 nm": 42}, "permittivity_at_633_nm": {"ε1": 7.4, "ε2": 14}, "interband_ε2": {"0.5 eV": 3.5, "0.75 eV": 6.1, "1 eV": 12, "1.25 eV": 16, "1.5 eV": 21, "2 eV": 14, "3 eV": 12, "5 eV": 12}, "colour_CIELAB": {"L*": 72, "a*": -2, "b*": 1, "C*": 2}, "sunlight_absorbed_by_an_opaque_piece_percent": 52, "daylight_through_a_10_nm_film_percent": 28, "width_of_hyperbolic_range_eV": 0.0, "absorption_of_a_small_sphere_in_water_um2_per_um3": {"400 to 700 nm": 13, "700 to 1350 nm": 5.9}, "mean_interband_ε2_from_800_to_2500_nm": 12}, "ground_state": {"method": "r²SCAN", "program": "dft", "energy_above_hull_meV_per_atom": 27, "magnetic_order": "none"}, "notes_on_the_results": {"notes": ["The free electrons' plasma energy is 4.49 eV (4.2 across c and 5.0 along c). The plasmon is given for light polarised along c, where the crystal conducts best. That polarisation's ε₁ first rises through zero at 0.96 eV, but with an ε₂ of 10 that is too damped to count as a plasmon. The lowest zero that is sharp, or has little loss, is the plasmon at 18.09 eV.", "Up to 8 eV, the mean ε₂ of the transitions between bands has local peaks of 21 at 1.5 eV, 14 at 3.9 eV and 11 at 7.4 eV. For light polarised along c, the ε₂ of the transitions between bands first reaches 1 at 0.60 eV. A clear window, in which it stays under 1 just above the plasmon, is looked for only where the plasmon lies under 5 eV.", "At 633 nm, depending on the polarisation, it reflects 45% across c and 35% along c, a contrast of 10 points.", "Between 0.5 and 5 eV, a small sphere of it in water absorbs with its most prominent peak at 0.87 eV, where its cross-section for each volume is 6.6 μm² per μm³ and ε is −5.6 + 9.0i for the polarisation that absorbs most. By 5 eV that cross-section has risen further, to 36. The sphere's plasmon needs ε₁ near −3.5 and a small ε₂.", "From 4.98 eV to 6.27 eV, ε₁ is negative for one polarisation and positive for another, and that is the widest of several such stretches. But to count as hyperbolic it has to be larger in size than ε₂ in both, and no such range is 0.05 eV wide. Within that stretch it comes nearest at 5.37 eV, where ε is −2.9 + 12i across c and 2.5 + 10i along c.", "The remaining notes are on the crystal's structure and ground state.", "The crystal lies 27 meV per atom above another structure of this formula, one from Alexandria in space group P6_3/mmc."]}, "run_times": {"this_property": ["r²SCAN single point with independent-particle optics (3 atoms, 1,452 k-points, 55 bands, k·p interpolation between the k-points): 42 s on 4 vCPUs (Intel Xeon)."]}}